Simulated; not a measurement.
{"formula": "MgCd3S4", "space_group": "P-43m", "property": "effective masses", "method": {"name": "r²SCAN+rVV10 without spin–orbit coupling or phonons, as the bare bands' conductivity masses, averaged over each edge's carriers at 300 K", "program": "The DFT code and BoltzTraP2 26.3.1", "known_error": "In our tests against HSE06 with spin–orbit coupling, r²SCAN's mean masses were 8% off for the electrons of 12 semiconductors and 13% off for the holes of nine, which were mostly too light."}, "notes": ["The distance to the next band is the least at one k-point, among the states within 0.1 eV of the edge.", "Spin–orbit coupling splits a degenerate valence top, and in our tests on nine cubic crystals made the holes' density-of-states mass 1.8 times lighter.", "The remaining notes are on the crystal's structure and ground state.", "The gap in r²SCAN+rVV10 is typically 20 to 30% too narrow, by our tests."], "values": {"electron_mass_mₑ": 0.21, "electron_density_of_states_mass_mₑ": 0.2, "effective_density_of_conduction_states_at_300_K_per_cm3": 2.2e+18, "conduction_bottom_at": "Γ", "distance_to_the_next_conduction_band_eV": 1.79, "hole_mass_mₑ": 1.0, "hole_density_of_states_mass_mₑ": 3.2, "effective_density_of_valence_states_at_300_K_per_cm3": 1.4e+20, "valence_top_at": "Γ", "distance_to_the_next_valence_band_eV": 0.0}, "structure": {"cell": {"a": 5.798}, "sites": [["Mg", "1a", 0, 0, 0], ["Cd", "3c", 0, 0.5, 0.5], ["S", "4e", 0.2435, 0.2435, 0.2435]], "relaxed_in": "r²SCAN+rVV10", "starting_structure": "a calculated one from the Alexandria database"}, "ground_state": {"method": "r²SCAN+rVV10", "program": "dft", "energy_above_hull_meV_per_atom": 17, "magnetic_order": "none"}, "notes_on_the_results": {"notes": ["Three bands meet at the valence top."]}, "run_times": {"this_property": ["r²SCAN+rVV10 single point with band energies, 2 runs (8 atoms, 54 k-points): 15 s (bands at 19 k-points) and 40 s (bands at 81 k-points) on 4 vCPUs (Intel Xeon).", "r²SCAN+rVV10 single point with band energies, 4 runs (8 atoms, 54 k-points): from 7 s (bands at 161 k-points) to 18 s (bands at 201 k-points) on 16 vCPUs (AMD EPYC), summing to 55 s.", "BoltzTraP2, band interpolation and Boltzmann transport (8 atoms, 4 bands, 442 irreducible k-points): 9 s on 4 vCPUs (Intel Xeon).", "Together these used 19 vCPU-minutes."]}}